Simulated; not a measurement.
{"formula": "HgCdTe2", "space_group": "R3m", "property": "surface energy and band edges", "of": {"face": "(1 0 -1 4)", "terminations": ["half a plane of HgCd, with 2 Te at 1.63 Å beneath it as cut", "half a plane of HgCd, with 2 Te at 1.63 Å beneath it as cut"]}, "method": {"name": "r²SCAN+rVV10 on a slab, with HSE06 for the band edges that are marked so", "program": "dft", "known_error": "In our tests on ten faces, ionisation energies were on average 0.4 eV off in HSE06 and 0.8 in r²SCAN, and up to 1.1 and 1.7 too low (MgO), and seven faces' affinities 0.3 and 0.4 eV off on average, and up to 0.9 and 1.2; the surface energy is untested."}, "notes": ["The cut leaves half of one plane on each side, and a face that ends in a whole plane can have very different values.", "The cut breaks 4.7 Cd–Te (2.82 Å) and 4.7 Hg–Te (2.83 Å) bonds per nm², for the two new faces together.", "The slab's two sides end in the same planes, but their atoms may lie differently, so its energy and stress are their means, and any pair of numbers has one for each.", "The slab is bare and stoichiometric. A learned potential (PET-OMat) chose its cut and starting positions, from which r²SCAN+rVV10 relaxed it, with its middle held. A reconstruction may have been missed.", "The remaining notes are on the crystal's structure and ground state.", "With spin–orbit coupling a gap in r²SCAN+rVV10 is usually too narrow, so it needn't be nearer the real one than the gap without."], "caution": "Some of these results are doubtful; see the notes after them.", "values": {"mean_surface_energy_J_per_m2": 0.34, "ionisation_energy_eV": [5.08, 5.04], "electron_affinity_eV": [4.91, 4.87], "ionisation_energy_hse06_eV": [5.28, 5.25], "electron_affinity_hse06_eV": [4.69, 4.66], "mean_tensile_surface_stress_averaged_over_directions_N_per_m": 0.2, "outer_atoms_move_out_from_slab_middle_A": [{"Hg": -1.42, "Cd": -1.51}, {"Hg": -1.42, "Cd": -1.53}]}, "structure": {"cell": {"a": 4.615, "c": 22.558}, "sites": [["Hg", "3a", 0, 0, 0], ["Cd", "3a", 0, 0, 0.4997], ["Te", "3a", 0, 0, 0.1255], ["Te", "3a", 0, 0, 0.6249]], "relaxed_in": "r²SCAN+rVV10", "starting_structure": "a calculated one from the Materials Project", "slab": {"atoms": 56, "thickness_A": 22.8, "surface_cell": {"a": 9.22, "b": 9.23, "gamma": 90.0}}}, "ground_state": {"method": "r²SCAN+rVV10", "program": "dft", "energy_above_hull_meV_per_atom": 4, "magnetic_order": "none"}, "notes_on_the_results": {"notes": ["Relaxing moves Cd atoms by up to 1.5 Å, so the values are of a face that has rearranged, and may no longer end as it was cut.", "The values leave out spin–orbit coupling, which takes the crystal's gap from 0.17 to 0.00 eV, and can move both band edges. If it inverts the bands, the real face may have states that cross the gap.", "The remaining notes are on the crystal's structure and ground state.", "In r²SCAN+rVV10, a gap as narrow as this crystal's is often half the real one, or less."]}, "run_times": {"this_property": ["The learned potential PET-OMat, first guess at the structure, which DFT may not use (4 atoms): 8 s on 4 vCPUs (AMD EPYC).", "The learned potential PET-OMat, screening and relaxations of candidate slabs, 3 runs (at most 128 atoms): from 27 s (1 face) to 3.0 min (12 faces) on 16 vCPUs (AMD EPYC), summing to 4.2 min.", "r²SCAN+rVV10 relaxation in a fixed cell, 8 runs (cell with vacuum): from 41 s (28 atoms, 9 k-points, 5 steps) to 3.1 min (56 atoms, 9 k-points, 7 steps) on 16 vCPUs (AMD EPYC), summing to 12 min.", "r²SCAN+rVV10 single point, 18 runs: from 14 s (8 atoms, 176 k-points) to 4.1 min (56 atoms, 36 k-points, cell with vacuum) on 16 vCPUs (AMD EPYC), summing to 21 min.", "r²SCAN+rVV10 single point, 2 runs (4 atoms): 19 s (240 k-points) and 24 s (315 k-points) on 4 vCPUs (AMD EPYC).", "r²SCAN+rVV10 single point with band energies, 4 runs (cell with vacuum): from 2.1 min (40 atoms, 16 k-points, bands at 20 k-points) to 4.3 min (56 atoms, 16 k-points, bands at 14 k-points) on 16 vCPUs (AMD EPYC), summing to 11 min.", "r²SCAN+rVV10 single point with band energies, 2 runs (4 atoms, bands at 1 k-point): 5 s (108 k-points) and 7 s (196 k-points) on 4 vCPUs (AMD EPYC).", "HSE06 single point (4 atoms, 108 k-points): 10 s on 16 vCPUs (AMD EPYC).", "HSE06 single point with band energies (4 atoms, 108 k-points, bands at 3 k-points): 26 s on 16 vCPUs (Intel Xeon).", "HSE06 single point, 3 runs (28 atoms, cell with vacuum): from 22 min (9 k-points) to 34 min (8 k-points) on 16 vCPUs (AMD EPYC), summing to 86 min.", "HSE06 single point (40 atoms, 4 k-points, cell with vacuum): 29 min on 32 vCPUs (AMD EPYC).", "Together these used 51 vCPU-hours.", "These runs were for 4 cuts of its faces together."]}}